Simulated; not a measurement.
{"formula": "Bi2ZnTiO6", "space_group": "P4mm", "property": "refractive index and optical absorption", "method": {"name": "r²SCAN with spin–orbit coupling, by independent particles, with the shift that would give HSE06's gap without the coupling, and without excitons, local fields or phonons", "program": "dft", "known_error": "In our tests it missed 15 measured gaps of compounds of Tl, Pb or Bi by 0.4 eV on average, mostly too low, and eight refractive indices were 4% too high."}, "notes": ["Each transition is smeared by 0.1 eV, which limits how well an onset is placed.", "The onsets share the error of HSE06's gap. In our tests on 25 oxides of early transition metals to which it gave 2 to 4 eV, HSE06 missed the measured gap, mostly an edge of absorption, by 0.4 eV on average, and was usually too wide.", "The remaining notes are on the crystal's structure and ground state.", "The gap in r²SCAN is typically 20 to 30% too narrow, by our tests.", "With spin–orbit coupling a gap in r²SCAN is usually too narrow, so it needn't be nearer the real one than the gap without."], "caution": "Some of these results are doubtful; see the notes after them.", "values": {"refractive_index_at_long_wavelengths": 2.42, "electronic_permittivity": 5.84, "refractive_index_at_589_nm": 2.56, "refractive_index_at_589_nm_by_polarisation": {"across c": 2.64, "along c": 2.41}, "birefringence_at_long_wavelengths": 0.166, "birefringence_at_589_nm": 0.228, "abbe_number": null, "onset_of_direct_absorption_at_1_per_μm_eV": 3.0, "onset_above_band_gap_eV": 0.72, "onset_of_direct_absorption_at_10_per_μm_eV": 3.27, "direct_absorption_at_589_nm_per_μm": 0, "efficiency_of_an_ideal_solar_cell_0.5_μm_thick_by_direct_absorption_percent": 3.1}, "structure": {"cell": {"a": 5.257, "c": 4.869}, "sites": [["Bi", "2c", 0.5, 0, 0], ["Zn", "1a", 0, 0, 0.4471], ["Ti", "1b", 0.5, 0.5, 0.4179], ["O", "1a", 0, 0, 0.8335], ["O", "1b", 0.5, 0.5, 0.7812], ["O", "4d", 0.257, 0.257, 0.2765]], "relaxed_in": "r²SCAN", "starting_structure": "a calculated one from the Alexandria database"}, "ground_state": {"method": "r²SCAN", "program": "dft", "energy_above_hull_meV_per_atom": 60, "magnetic_order": "none"}, "notes_on_the_results": {"notes": ["Every transition is moved up by 0.66 eV, which without the coupling would make the least direct gap 3.39 eV, as in HSE06. The coupling narrows r²SCAN's least direct gap by 0.39 eV, to 2.34 eV, which the shift makes 3.00 eV. It narrows r²SCAN's band gap by 0.29 eV, and the same change turns the 2.57 eV in HSE06 into 2.28 eV.", "Some polarisation reaches 1 per μm at 3.00 eV, and at 3.16 eV all of them do, a spread of 0.16 eV. By axis, it is first reached at 3.00 eV across c and 3.16 eV along c.", "Up to 10 eV, the mean ε₂, smoothed by 0.1 eV, has peaks of 3.6 at 3.5 eV, 4.0 at 4.2 eV, 7.4 at 5.8 eV and 7.4 at 7.1 eV.", "The mean index rises by 0.1401 from 656 to 486 nm, for an Abbe number of 11.2, which doesn't count, since with phonons the crystal would absorb some of that light across its indirect gap.", "Sunlight (AM1.5G) offers 9.2 mA/cm² above the band gap of 2.28 eV, of which a film 500 nm thick on a mirror, with no reflection at its front, absorbs 1.8 by direct transitions. With only the radiative loss of a perfect absorber with that gap, a film's efficiency would be 3.1%. With so indirect a gap a real film also absorbs with a phonon's help, as silicon does, and could be far more efficient.", "Without the coupling, by the same functional and shift, absorption would reach 1 per μm at 3.39 eV, which is 0.82 eV above its band gap of 2.57 eV; the index at 589 nm would be 2.47; the Abbe number would be 15.9; a film's efficiency would be 1.2%.", "The remaining notes are on the crystal's structure and ground state.", "Another structure of this formula, one from the Materials Project in space group Cm, lies 25 meV per atom below the crystal."]}, "run_times": {"this_property": ["r²SCAN single point, 2 runs (10 atoms): 9 s (72 k-points) and 18 s (288 k-points) on 4 vCPUs (Intel Xeon).", "HSE06 single point with band energies (10 atoms, 5×5×5 k-mesh, bands at 5 k-points): 35 s on 16 vCPUs (Intel Xeon).", "r²SCAN+SOC single point with band energies (10 atoms, 72 k-points, with a search for the band edges over many further k-points): 16 s on 16 vCPUs (Intel Xeon).", "r²SCAN+SOC single point with independent-particle optics (10 atoms, 128 k-points, 16,000-point k-mesh for the optics, 160 bands): 16 min on 16 vCPUs (Intel Xeon).", "r²SCAN single point with independent-particle optics (10 atoms, 128 k-points, 16,000-point k-mesh for the optics, 80 bands): 4.7 min on 16 vCPUs (Intel Xeon).", "r²SCAN single point with independent-particle optics (10 atoms, 128 k-points, 80 bands, k·p interpolation between the k-points): 55 s on 4 vCPUs (Intel Xeon).", "Together these used 5.8 vCPU-hours."]}}